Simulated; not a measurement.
{"formula": "Ba2YTaO6", "space_group": "I4/m", "property": "electric field gradients and quadrupole couplings", "method": {"name": "r²SCAN", "program": "dft", "known_error": "In our tests on 74 crystals, 83 quadrupole couplings of various elements lay typically 10% from the measured ones, and within 25% four times in five, though small ones can be far off."}, "notes": ["The gradients are for atoms at rest. Vzz is the tensor's principal value of largest size. A coupling is the size of eQVzz/h, for the isotope's tabulated quadrupole moment Q (Stone, IAEA, INDC(NDS)-0833, 2021). A site's number counts its element's sites in the structure's order.", "Spin–orbit coupling is left out, which can move the gradients at and beside Ta. In our tests it moved some heavy elements' by next to nothing, and Bi's in Bi₂Se₃ by over half.", "The remaining notes are on the crystal's structure and ground state.", "In a wide-gap oxide of Ti, V, Nb, Ta, Mo or W, the gap in r²SCAN is typically 0 to 15% below the measured edge of absorption, by our tests."], "structure": {"cell": {"a": 5.965, "c": 8.481}, "sites": [["Ba", "4d", 0, 0.5, 0.25], ["Y", "2a", 0, 0, 0], ["Ta", "2b", 0, 0, 0.5], ["O", "4e", 0, 0, 0.2645], ["O", "8h", 0.2392, 0.2902, 0]], "relaxed_in": "r²SCAN", "starting_structure": "a calculated one from the Materials Project"}, "values": {"sites": {"Ba": {"Vzz_1e21_V_per_m2": -3.04, "asymmetry": 0.0, "isotope": "137Ba", "quadrupole_coupling_size_MHz": 17.3, "highest_NQR_line_MHz": 8.67}, "Y": {"Vzz_1e21_V_per_m2": 0.014, "asymmetry": 0.0}, "Ta": {"Vzz_1e21_V_per_m2": 0.25, "asymmetry": 0.0, "isotope": "181Ta", "quadrupole_coupling_size_MHz": 19.0, "highest_NQR_line_MHz": 4.07}, "O1": {"Vzz_1e21_V_per_m2": -0.75, "asymmetry": 0.0, "Vzz_axis": "along c (towards a neighbouring Ta)", "isotope": "17O", "quadrupole_coupling_size_MHz": 0.462, "highest_NQR_line_MHz": 0.138}, "O2": {"Vzz_1e21_V_per_m2": -0.63, "asymmetry": 0.25, "Vzz_axis": "at right angles to c", "isotope": "17O", "quadrupole_coupling_size_MHz": 0.391, "highest_NQR_line_MHz": 0.116}}}, "ground_state": {"method": "r²SCAN", "program": "dft", "energy_above_hull_meV_per_atom": 0, "magnetic_order": "none"}, "notes_on_the_results": {"notes": ["By Löwdin's projections, O1's p orbital along the axis of Vzz holds 1.66 electrons, and the two across it 1.67 each on average; O2's p orbital along the axis of Vzz holds 1.66 electrons, and the two across it 1.67 each on average. These counts move charge from anions to cations, so they compare only between sites with like neighbours, and to about 0.03 electron. In our tests an imbalance of under 0.2 electron followed the gradient poorly."]}, "run_times": {"this_property": ["r²SCAN single point with electric field gradients (10 atoms, 245 k-points): 9 s on 4 vCPUs (AMD EPYC).", "r²SCAN single point (10 atoms, 245 k-points): 11 s on 4 vCPUs (AMD EPYC).", "Together these used 80 vCPU-seconds."]}}